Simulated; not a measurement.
{"formula": "CaNiTi2O6", "space_group": "C2/c", "property": "effective masses", "method": {"name": "r²SCAN+U without spin–orbit coupling or phonons, as the bare bands' conductivity masses, averaged over each edge's carriers at 300 K", "program": "The DFT code and BoltzTraP2 26.3.1"}, "notes": ["A carrier's mass is the harmonic mean over directions.", "The distance to the next band is the least at one k-point, among the states within 0.1 eV of the edge.", "A density-of-states mass is that of one band with both spins which would hold as many carriers.", "The moments are held in their order, which a real crystal may have lost at 300 K. Another order, even of nearly the same energy, can halve or double a heavy mass.", "These masses can depend strongly on the U, and with the same U two codes differed by a quarter in one of our tests. Real carriers in such a crystal may hop as small polarons, which are left out.", "Coordinates of k are in the reciprocal axes of the conventional cell.", "The remaining notes are on the crystal's structure and ground state.", "In our tests on oxides of divalent Mn or Ni, the gap in r²SCAN with a U was mostly too narrow, by up to 1.8 eV.", "r²SCAN+U can choose the wrong magnetic order, or give one to a crystal that really has none."], "caution": "Some of these results are doubtful; see the notes after them.", "structure": {"cell": {"a": 10.968, "b": 8.862, "c": 5.397, "beta": 113.33}, "sites": [["Ca", "4e", 0, 0.1874, 0.25], ["Ni", "4e", 0, 0.5726, 0.25], ["Ti", "8f", 0.2311, 0.103, 0.8646], ["O", "8f", 0.1048, 0.4045, 0.1596], ["O", "8f", 0.1373, 0.0046, 0.0466], ["O", "8f", 0.1532, 0.2822, 0.7548]], "relaxed_in": "r²SCAN+U (U = 2.4 eV on Ni and 1.4 eV on Ti)", "starting_structure": "a calculated one from the Open Quantum Materials Database"}, "values": {"electron_mass_mₑ": 11, "electron_masses_by_direction_mₑ": {"at 2° from c": 9.0, "along b": 9.7, "at 2° from the normal to the bc plane": 19}, "electron_density_of_states_mass_mₑ": 13, "effective_density_of_conduction_states_at_300_K_per_cm3": 1.2e+21, "conduction_bottom_at": "zone-boundary point k = (0.5, 0.5, 0)", "distance_to_the_next_conduction_band_of_its_spin_eV": 0.0, "distance_to_the_conduction_bottom_of_the_other_spin_eV": 0.02, "hole_mass_mₑ": 3.7, "hole_masses_by_direction_mₑ": {"at 9° from the normal to the ab plane": 1.8, "at 9° from a": 4.3, "along b": 46}, "hole_density_of_states_mass_mₑ": 4.2, "effective_density_of_valence_states_at_300_K_per_cm3": 2.2e+20, "valence_top_at": "near k = (0.44, 0.03, −0.01)", "distance_to_the_next_valence_band_of_its_spin_eV": 0.13, "distance_to_the_valence_top_of_the_other_spin_eV": 0.41}, "ground_state": {"method": "r²SCAN+U", "program": "dft", "energy_above_hull_meV_per_atom": 63, "magnetic_order": "ferromagnetic", "kind_of_order_is_decided_in_this_method": false}, "notes_on_the_results": {"notes": ["The remaining notes are on the crystal's structure and ground state.", "The crystal's relaxation moved far from the starting structure.", "The magnetic order is undecided, since the lowest states are too close to rank with confidence."], "on_the_method": {"known_error": "We have no test on magnets or on bands as narrow as its electrons' and holes', whose masses depend strongly on the functional and the U, and whose real carriers often hop as small polarons."}}, "run_times": {"this_property": ["r²SCAN+U single point with band energies, 6 runs (20 atoms, 256 k-points, spin-polarised): from 23 s (bands at 1 k-point) to 61 s (bands at 320 k-points) on 16 vCPUs (AMD EPYC), summing to 4.5 min.", "BoltzTraP2, band interpolation and Boltzmann transport (20 atoms, 15 bands, 594 irreducible k-points): 10 s on 4 vCPUs (AMD EPYC).", "Together these used 73 vCPU-minutes."]}}